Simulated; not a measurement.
{"series": "Si3H8* + I* → SiH3SiH2SiH2* + HI*, on the clean faces of conductors", "what_changes": "the face", "about": "These values are gathered from the members' own records, and the series may have further members that aren't given here. A pair of members is compared in the methods that have both. The methods disagree on it if two put it in opposite orders, each by more than any stated margin, and it's otherwise too close to tell if one is within that margin. Signs are counted likewise. A percentage is null where the mean size is within the margin. Agreement between methods doesn't show that they're right.", "quantities": [{"quantity": "the reaction's energy, in eV"}, {"quantity": "the barrier, as the rise from the reactants to the highest of them, the top and the products, in eV", "methods_and_checks": ["Plane-wave PAW DFT. rev-vdW-DF2 made the structures and vibrations, from starts that learned potentials proposed, and r²SCAN+rVV10, optB88-vdW and RPBE are single points on those structures. optB88-vdW is close kin to rev-vdW-DF2, so their agreement shows little, and RPBE has no dispersion, so it binds large fragments too weakly. A star marks what is adsorbed. Each fragment is alone in its cell on a clean face, where a film that grows is crowded and rough. Energies are electronic, with no zero-point energy unless they say so. Against 15 barriers of small molecules on Ru, Rh, Ir and NiAl, derived from measurements (three are those of functionals that match molecular beams, one of them RPBE), the mean absolute error was 0.41 eV (46% of the mean size) in rev-vdW-DF2, 0.50 (55%) in r²SCAN+rVV10, 0.35 (39%) in optB88-vdW and 0.16 (18%) in RPBE. On average rev-vdW-DF2 put the 7 from the gas 0.56 eV (77%) too low, the 5 splittings on the surface 0.29 eV (31%) too low and the 3 recombinations 0.28 eV (22%) too high. In rev-vdW-DF2, 29 differences between them of over 0.2 eV (0.87 on average) were 58% off, and 86% had the right sign. So rev-vdW-DF2 missed our pass mark (0.2 eV and 25%, with differences under 50% off and 85% right in sign). RPBE met it. Trends between faces are barely tested. No measured case had a halogen, a precursor or a large ligand, or was on Mo or a silicide."], "members": [{"member": "HfSi(210)", "rev-vdW-DF2": 1.17, "r²SCAN+rVV10": 1.24, "optB88-vdW": 1.18, "RPBE": 1.17}, {"member": "Mo₃Si(110)", "rev-vdW-DF2": 1.16, "r²SCAN+rVV10": 1.19, "optB88-vdW": 1.22, "RPBE": 1.27}, {"member": "NbSi₂(10-12)", "note": "In DFT a rough band between a minimum of the reactants and one of the products showed no saddle above both, so the top is the highest minimum on it.", "rev-vdW-DF2": 1.49, "r²SCAN+rVV10": 1.56, "optB88-vdW": 1.24, "RPBE": 1.42}, {"member": "ScSi(010)", "note": "On the lowest proposed path DFT couldn't converge this step's saddle, so the barrier is only an estimate, which may be too high or too low. ", "r²SCAN+rVV10": 2.82, "optB88-vdW": 2.54, "RPBE": 2.55}, {"member": "TaSi₂(10-12)", "note": "On the lowest proposed path DFT couldn't converge this step's saddle, so the barrier is only an estimate, which may be too high or too low. I* moves an atom of the slab by 1.39 Å, so it doesn't simply lie on the face as that was cut.", "rev-vdW-DF2": 1.01, "r²SCAN+rVV10": 0.99, "optB88-vdW": 1.25, "RPBE": 1.18}, {"member": "TiSi(210)", "rev-vdW-DF2": 1.2, "r²SCAN+rVV10": 1.25, "optB88-vdW": 1.24, "RPBE": 1.22}, {"member": "ZrSi₂(021)", "note": "Si3H8* is taken as it lands from the gas, with no full bond from its Si to the slab. A form with one may be much lower, and may be the one in which it lands on another face. Si3H8* has a pose 0.45 eV lower in rev-vdW-DF2 that counts as broken, though its Si–Si distance is only 3.06 Å, so its energy depends on where a bond is taken to end. ", "rev-vdW-DF2": 1.46, "r²SCAN+rVV10": 1.59, "optB88-vdW": 1.54, "RPBE": 1.58}, {"member": "hexagonal MoSi₂(10-11)", "note": "Si3H8* is taken as it lands from the gas, with no full bond from its Si to the slab. A form with one may be much lower, and may be the one in which it lands on another face. I* moves an atom of the slab by 0.85 Å, so it doesn't simply lie on the face as that was cut. SiH3SiH2SiH2* is 0.17 eV higher in rev-vdW-DF2 in the lowest pose found with no bond past the usual limit. The top moves an atom of the slab by 0.84 Å, so it doesn't simply lie on the face as that was cut. ", "rev-vdW-DF2": 1.24, "r²SCAN+rVV10": 1.3, "optB88-vdW": 1.33, "RPBE": 1.55}, {"member": "tetragonal MoSi₂(110)", "rev-vdW-DF2": 1.1, "r²SCAN+rVV10": 1.24, "optB88-vdW": 1.14, "RPBE": 1.2}, {"member": "tetragonal MoSi₂(112)", "note": "Si3H8* is taken as it lands from the gas, with no full bond from its Si to the slab. A form with one may be much lower, and may be the one in which it lands on another face.", "rev-vdW-DF2": 1.14, "r²SCAN+rVV10": 1.19, "optB88-vdW": 1.23, "RPBE": 1.31}]}]}